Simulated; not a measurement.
{"series": "The antiphase boundary on (1 1 0) in zinc-blende GaP, by biaxial strain", "what_changes": "the biaxial strain", "about": "These values are gathered from the members' own records, and the series may have further members that aren't given here. A pair of members is compared in the methods that have both. The methods disagree on it if two put it in opposite orders, each by more than any stated margin, and it's otherwise too close to tell if one is within that margin. Signs are counted likewise. A percentage is null where the mean size is within the margin. Agreement between methods doesn't show that they're right.", "quantities": [{"quantity": "the fault's energy, in mJ/m²", "methods_and_checks": [{"for": ["−2% of biaxial strain", "+2% of biaxial strain"], "about": "r²SCAN relaxed a member in the DFT code, with plane waves and PAW, and any other functional is a single point on that structure, scaled to its own volume but for HSE06 and TASK. The strain lies in the fault's plane, and the crystal is free along the normal. Boundaries of this sort haven't been checked against measurements. The effect of strain or of carriers hasn't been checked against measurements."}, {"for": ["none"], "about": "r²SCAN relaxed a member in the DFT code, with plane waves and PAW, and any other functional is a single point on that structure, scaled to its own volume but for HSE06 and TASK. Boundaries of this sort haven't been checked against measurements."}], "members": [{"member": "−2% of biaxial strain", "r2SCAN": 608.0, "HSE06": 619.0, "PBEsol": 524.0, "LDA": 521.0}, {"member": "none", "r2SCAN": 580.0, "HSE06": 590.0, "PBEsol": 501.0, "LDA": 500.0}, {"member": "+2% of biaxial strain", "r2SCAN": 547.0, "HSE06": 557.0, "PBEsol": 473.0, "LDA": 474.0}], "agreement": {"margin": 2.0, "all methods": {"on_each_member's_sign": {"agree": 3, "disagree": 0}, "on_each_pair's_order": {"agree": 3, "disagree": 0}}, "HSE06 against r2SCAN": {"on_each_member's_sign": {"agree": 3, "disagree": 0}, "on_each_pair's_order": {"agree": 3, "disagree": 0}, "mean_difference": 10.3, "mean_absolute_difference_as_percent_of_the_mean_size": 1.8, "mean_absolute_difference_in_changes_between_members_as_percent_of_their_mean_size": 1.6}, "PBEsol against r2SCAN": {"on_each_member's_sign": {"agree": 3, "disagree": 0}, "on_each_pair's_order": {"agree": 3, "disagree": 0}, "mean_difference": -79.0, "mean_absolute_difference_as_percent_of_the_mean_size": 13.7, "mean_absolute_difference_in_changes_between_members_as_percent_of_their_mean_size": 16.4}, "LDA against r2SCAN": {"on_each_member's_sign": {"agree": 3, "disagree": 0}, "on_each_pair's_order": {"agree": 3, "disagree": 0}, "mean_difference": -80.0, "mean_absolute_difference_as_percent_of_the_mean_size": 13.8, "mean_absolute_difference_in_changes_between_members_as_percent_of_their_mean_size": 23.0}}}, {"quantity": "the narrowing of the gap in the repeated cell, in eV", "methods_and_checks": [{"for": ["−2% of biaxial strain", "+2% of biaxial strain"], "about": "Repeating the fault confines an edge that it doesn't bind, which lessens a narrowing or makes it negative. A lone fault has no such part. r²SCAN relaxed a member in the DFT code, with plane waves and PAW, and any other functional is a single point on that structure, scaled to its own volume but for HSE06 and TASK. Against 12 measured falls of an exciton's energy at stacking faults, HSE06's narrowing had a median error of 23% (0.03 eV). It was within 15% for six of seven faults in 4H-SiC and 78% too large for the (4,1) fault, and 31 to 52% too small in GaN, ZnO and GaAs. Other boundaries' levels weren't checked. Cells half as long again moved five narrowings by 0.02 eV (14%) on average, and more than doubled 3C-SiC's, which is polar. The effect of strain or of carriers hasn't been checked against measurements."}, {"for": ["none"], "about": "Repeating the fault confines an edge that it doesn't bind, which lessens a narrowing or makes it negative. A lone fault has no such part. r²SCAN relaxed a member in the DFT code, with plane waves and PAW, and any other functional is a single point on that structure, scaled to its own volume but for HSE06 and TASK. Against 12 measured falls of an exciton's energy at stacking faults, HSE06's narrowing had a median error of 23% (0.03 eV). It was within 15% for six of seven faults in 4H-SiC and 78% too large for the (4,1) fault, and 31 to 52% too small in GaN, ZnO and GaAs. Other boundaries' levels weren't checked. Cells half as long again moved five narrowings by 0.02 eV (14%) on average, and more than doubled 3C-SiC's, which is polar."}], "members": [{"member": "−2% of biaxial strain", "HSE06": 0.32, "r2SCAN": 0.31, "TASK": 0.419}, {"member": "none", "HSE06": 0.56, "r2SCAN": 0.512, "TASK": 0.578}, {"member": "+2% of biaxial strain", "HSE06": 0.568, "r2SCAN": 0.51, "TASK": 0.596}], "agreement": {"margin": 0.01, "all methods": {"on_each_member's_sign": {"agree": 3, "disagree": 0}, "on_each_pair's_order": {"agree": 2, "disagree": 0, "too_close_to_tell": 1}}, "r2SCAN against HSE06": {"on_each_member's_sign": {"agree": 3, "disagree": 0}, "on_each_pair's_order": {"agree": 2, "disagree": 0, "too_close_to_tell": 1}, "mean_difference": -0.0387, "mean_absolute_difference_as_percent_of_the_mean_size": 8.0, "mean_absolute_difference_in_changes_between_members_as_percent_of_their_mean_size": 19.4}, "TASK against HSE06": {"on_each_member's_sign": {"agree": 3, "disagree": 0}, "on_each_pair's_order": {"agree": 2, "disagree": 0, "too_close_to_tell": 1}, "mean_difference": 0.0483, "mean_absolute_difference_as_percent_of_the_mean_size": 10.0, "mean_absolute_difference_in_changes_between_members_as_percent_of_their_mean_size": 32.7}}}]}